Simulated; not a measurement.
{"formula": "TiTa6Mo2", "space_group": "C2/m", "property": "orbital make-up of the electronic states", "method": {"name": "r²SCAN, with Löwdin's projections of the states", "program": "our DFT code", "known_error": "In our tests on 61 crystals, our DFT code and VASP agreed within 0.05 eV on a centre and 1 point on a share nine times in ten, but another choice of orbitals often changes a share by 10 to 60% of itself, and typically moves a centre by 0.1 eV, or by 0.3 for an early metal's d and 0.7 for a metal's p."}, "notes": ["Our DFT code projects the states on free atoms' orbitals, made orthogonal by Löwdin's method, and our own script averages over energy, so counts and shares are approximate.", "A shell's centre is the mean energy of the middle 80% of its filled states, over all its element's atoms, and its marks are the means around their 10% and 90% points. Its count includes its share of the bonds, so a formally empty shell has one too.", "Energies are from the Fermi level, and states are counted down to −17 eV. A shell may have gaps between its marks, so its centre is a mean and needn't be a level. Weight in a distant band can pull a mark far out, and the centre too.", "Densities of states are of both spins, and are converged to about 5%, except beside narrow peaks and in dips. Those at the Fermi level are averaged over about 0.1 eV, so beside a steep edge they take in its tail.", "The rest of the states lies in shells that aren't named, such as most elements' outer s, or in no orbital, as between the atoms. Most metals' empty p shells aren't projected on, so their neighbours' counts and shares take in part of that weight.", "These states are calculated without spin–orbit coupling, which would split Ta 5d."], "structure": {"cell": {"a": 10.311, "b": 3.24, "c": 9.867, "beta": 108.57}, "sites": [["Ti", "2a", 0, 0, 0], ["Ta", "4i", 0.009, 0, 0.3294], ["Ta", "4i", 0.3238, 0, 0.1156], ["Ta", "4i", 0.3305, 0, 0.4348], ["Mo", "4i", 0.3339, 0, 0.7788]], "relaxed_in": "r²SCAN", "starting_structure": "a calculated one from the Alexandria database"}, "values": {"filled_shells": {"Ti 3d": {"electrons_per_atom": 2.8, "centre_eV": -1.31, "lower_mark_eV": -3.3, "upper_mark_eV": -0.2}, "Ta 5d": {"electrons_per_atom": 4.0, "centre_eV": -1.9, "lower_mark_eV": -3.9, "upper_mark_eV": -0.4}, "Mo 4d": {"electrons_per_atom": 5.4, "centre_eV": -1.92, "lower_mark_eV": -3.8, "upper_mark_eV": -0.6}}, "states_at_the_fermi_level_per_eV_per_atom": 0.98, "mean_states_per_eV_per_atom_in_ranges_from_the_fermi_level": {"−1.5 to 0 eV": 1.34, "−0.3 to 0 eV": 1.1, "0 to 0.3 eV": 0.9, "0 to 1.5 eV": 0.57}, "shares_at_the_fermi_level_percent": {"Ta 5d": 59, "Mo 4d": 14, "Ti 3d": 11, "the rest": 16}, "states_at_the_fermi_level_per_eV_per_atom_of_its_element": {"Ti 3d": 0.99, "Ta 5d": 0.87, "Mo 4d": 0.61}}, "ground_state": {"method": "r²SCAN", "program": "our DFT code", "energy_above_hull_meV_per_atom": 28, "magnetic_order": "none"}, "notes_on_the_results": {"notes": ["Within 1.5 eV of the Fermi level the density of states, per eV and atom and averaged over about 0.1 eV, is highest (1.45) at −0.55 eV. It stays above half of that from −2.08 to +0.42 eV, which reaches beyond those 1.5 eV. Within 1.5 eV of the Fermi level it is lowest (0.34) at +1.05 eV."]}, "run_times": {"this_property": ["Our DFT code, r²SCAN single point with density of states (9 atoms, 12×12×12 k-mesh, 22×22×22 k-mesh for the density of states): 3.5 min on 16 vCPUs (AMD EPYC)."]}}